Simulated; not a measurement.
{"formula": "La6CoIrSn2", "space_group": "C2/m", "property": "Bader charges", "method": {"name": "r²SCAN, with Bader's analysis of the density", "program": "our DFT code", "known_error": "In our tests on over 100 crystals, our DFT code's and VASP's mean charges of an element differed by 0.01 e in the median, and by about 0.3 e at most, in perchlorates, where our DFT code's match a calculation with all the electrons."}, "notes": ["Sites are numbered by element in the order of the structure's list, and are given only where an element's atoms differ by 0.05 e or more.", "A Bader charge is not an oxidation state: in a salt it's usually smaller, and in an alloy it also counts how the atoms share the space.", "Our own script averages the atoms' charges, and gives any maximum of the density on a bond between two like atoms of a non-metal or metalloid to those atoms.", "Electrons between the atoms, as in an electride, count as an atom's unless the density has a maximum there.", "The values leave out spin–orbit coupling.", "The remaining notes are on the crystal's structure and ground state.", "r²SCAN puts the magnetic metals Cr, Fe and Co too low in energy beside many of their compounds, so one that has been made can seem unstable, most of all where that element is among its competing phases."], "values": {"mean_charges_e": {"La": 1.23, "Co": -1.52, "Ir": -1.91, "Sn": -1.96}, "charges_of_unlike_sites_e": {"La1": 1.32, "La2": 1.18}, "mean_basin_volumes_Å3": {"La": 26.7, "Co": 22.4, "Ir": 31.2, "Sn": 53.2}}, "structure": {"cell": {"a": 13.248, "b": 7.485, "c": 7.643, "beta": 122.34}, "sites": [["La", "4i", 0.2551, 0, 0.3268], ["La", "8j", 0.0391, 0.241, 0.8019], ["Co", "2a", 0, 0, 0], ["Ir", "2d", 0, 0.5, 0.5], ["Sn", "4i", 0.2581, 0, 0.7695]], "relaxed_in": "r²SCAN", "starting_structure": "a calculated one from the Alexandria database"}, "ground_state": {"method": "r²SCAN", "program": "our DFT code", "energy_above_hull_meV_per_atom": 106, "magnetic_order": "none"}, "notes_on_the_results": {"notes": ["The remaining notes are on the crystal's structure and ground state.", "The crystal's relaxation began in space group P-1 with 10 atoms in the primitive cell, and ended within 0.03 Å of the higher symmetry of space group C2/m."]}, "run_times": {"this_property": ["Our DFT code, r²SCAN single point with Bader charges (10 atoms, 7×7×7 k-mesh): 39 s on 16 vCPUs (AMD EPYC)."]}}